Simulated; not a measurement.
{"formula": "Ta2VS6", "space_group": "C2/m", "property": "orbital make-up of the electronic states", "method": {"name": "r²SCAN+rVV10, with Löwdin's projections of the states", "program": "our DFT code", "known_error": "In our tests on 61 crystals, our DFT code and VASP agreed within 0.05 eV on a centre and 1 point on a share nine times in ten, but another choice of orbitals often changes a share by 10 to 60% of itself, and typically moves a centre by 0.1 eV, or by 0.3 for an early metal's d and 0.7 for a metal's p."}, "notes": ["Our DFT code projects the states on free atoms' orbitals, made orthogonal by Löwdin's method, and our own script averages over energy, so counts and shares are approximate.", "A shell's centre is the mean energy of the middle 80% of its filled states, over all its element's atoms, and its marks are the means around their 10% and 90% points. Its count includes its share of the bonds, so a formally empty shell has one too.", "Energies are from the Fermi level, and states are counted down to −17 eV. A shell may have gaps between its marks, so its centre is a mean and needn't be a level. Weight in a distant band can pull a mark far out, and the centre too.", "Densities of states are of both spins, and are converged to about 5%, except beside narrow peaks and in dips. Those at the Fermi level are averaged over about 0.1 eV, so beside a steep edge they take in its tail.", "The rest of the states lies in shells that aren't named, such as most elements' outer s, or in no orbital, as between the atoms. Most metals' empty p shells aren't projected on, so their neighbours' counts and shares take in part of that weight.", "These states are calculated without spin–orbit coupling, which would split Ta 5d.", "The remaining notes are on the crystal's structure and ground state.", "Without a U, r²SCAN+rVV10 can turn an insulating sulfide or selenide with moments into a metal, as r²SCAN did GaV₄S₈ in our tests, though most such metals had no gap in HSE06 either.", "r²SCAN+rVV10 can give a metal moments that are too large, or that the real one lacks, and can choose the wrong order."], "caution": "The crystal's structure or ground state is in some doubt; see the notes after the results.", "structure": {"cell": {"a": 15.62, "b": 3.401, "c": 7.135, "beta": 107.85}, "sites": [["Ta", "4i", 0.3484, 0, 0.6828], ["V", "2a", 0, 0, 0], ["S", "4i", 0.1634, 0, 0.0817], ["S", "4i", 0.1718, 0, 0.5768], ["S", "4i", 0.5034, 0, 0.754]], "relaxed_in": "r²SCAN+rVV10", "starting_structure": "a calculated one from the Alexandria database"}, "values": {"filled_shells": {"Ta 5d": {"electrons_per_atom": 3.6, "centre_eV": null, "lower_mark_eV": null, "upper_mark_eV": -1.6}, "V 3d": {"electrons_per_atom": 3.8, "centre_eV": -1.97, "lower_mark_eV": -5.6, "upper_mark_eV": -0.2}, "S 3p": {"electrons_per_atom": 4.5, "centre_eV": -3.54, "lower_mark_eV": -5.5, "upper_mark_eV": -1.6}}, "states_at_the_fermi_level_per_eV_per_atom": 0.28, "mean_states_per_eV_per_atom_in_ranges_from_the_fermi_level": {"−1.5 to 0 eV": 0.33, "−0.3 to 0 eV": 0.25, "0 to 0.3 eV": 0.18, "0 to 1.5 eV": 0.36}, "shares_at_the_fermi_level_percent": {"V 3d": 54, "Ta 5d": 22, "S 3p": 21, "the rest": 3}, "states_at_the_fermi_level_per_eV_per_atom_of_its_element": {"Ta 5d": 0.28, "V 3d": 1.37, "S 3p": 0.09}}, "ground_state": {"method": "r²SCAN+rVV10", "program": "our DFT code", "energy_above_hull_meV_per_atom": 0, "magnetic_order": "antiferromagnetic"}, "notes_on_the_results": {"notes": ["Part of Ta 5d lies far down, among the s bands, which pull its lower mark down to −10.9 eV, and can pull its centre too, which comes out at −4.50 eV, so neither is given as a value.", "Within 1.5 eV of the Fermi level the density of states, per eV and atom and averaged over about 0.1 eV, is highest (0.74) at −0.50 eV. It stays above half of that from −0.68 to −0.33 eV. Within 1.5 eV of the Fermi level it is lowest (0.084) at −0.90 eV.", "The remaining notes are on the crystal's structure and ground state.", "In its magnetic order, a distortion shifts atoms by up to 0.01 Å, which is averaged out in the structure that is given."]}, "run_times": {"this_property": ["Our DFT code, r²SCAN+rVV10 single point with density of states (18 atoms, 180 k-points, 900-point k-mesh for the density of states, spin-polarised): 2.5 min on 16 vCPUs (Intel Xeon)."]}}